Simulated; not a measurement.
{"formula": "GdPdTl", "space_group": "P-62m", "property": "plasma frequency and Fermi velocity", "method": {"name": "r²SCAN", "program": "The DFT code and BoltzTraP2 26.3.1", "known_error": "In our tests on 28 metals, its plasma frequencies missed the measured ones by 13% in the median and were mostly too high, most of all in the magnets Fe and FeSn, at 1.7 and 2.6 times the measured."}, "notes": ["BoltzTraP2 interpolated the bands from 247 irreducible k-points. The sums over the Fermi surface are at 300 K, without spin–orbit coupling. The plasma frequency is Drude's, unscreened. All electrons are taken to have one mean free path λ, which isn't calculated. Correlations that make electrons heavier are left out.", "These are the figures of the magnetic order that is given, and can change much with that order.", "The remaining notes are on the crystal's structure and ground state.", "r²SCAN can choose the wrong magnetic order in a metal."], "structure": {"cell": {"a": 7.795, "c": 3.869}, "sites": [["Gd", "3f", 0.4042, 0, 0], ["Pd", "1a", 0, 0, 0], ["Pd", "2d", "1/3", "2/3", 0.5], ["Tl", "3g", 0.7359, 0, 0.5]], "relaxed_in": "r²SCAN", "starting_structure": "a measured one from the Crystallography Open Database"}, "values": {"plasma_frequency_eV": 3.59, "rms_fermi_velocity_1e5_m_per_s": 4.61, "resistivity_times_mean_free_path_1e-16_ohm_m2": 19.3, "lowest_plasma_frequency_eV": 3.09, "highest_plasma_frequency_eV": 4.43, "resistivity_times_mean_free_path_along_best_axis_1e-16_ohm_m2": 12.6, "resistivity_times_mean_free_path_along_worst_axis_1e-16_ohm_m2": 26.3, "spin_polarisation_of_current_percent": 1}, "ground_state": {"method": "r²SCAN", "program": "dft", "energy_above_hull_meV_per_atom": 0, "magnetic_order": "ferromagnetic"}, "notes_on_the_results": {"notes": ["The plasma frequency is 3.09 eV in the ab plane and 4.43 along c, with a root mean square of 3.59.", "The resistivity times λ is 26.3 × 10⁻¹⁶ Ω m² in the ab plane and 12.6 along c, with a harmonic mean of 19.3.", "The mean plasma frequency is 2.55 eV for the majority spin and 2.53 eV for the minority spin, which add in squares. In these sums the two spins have 0.24 and 0.29 states per eV and atom, with root-mean-square velocities of 4.85 and 4.40 × 10⁵ m/s. With one relaxation time, the current's spin polarisation is 1%, in favour of the majority spin."]}, "run_times": {"this_property": ["r²SCAN single point with band energies, 5 runs (9 atoms, 1,024 k-points, spin-polarised): from 40 s (bands at 49 k-points) to 77 s (bands at 320 k-points) on 16 vCPUs (AMD EPYC), summing to 4.8 min.", "BoltzTraP2, band interpolation and Boltzmann transport, 3 runs (9 atoms, 12 bands): from 8 s (247 irreducible k-points) to 13 s (49 irreducible k-points) on 4 vCPUs (AMD EPYC), summing to 33 s.", "Together these used 79 vCPU-minutes."]}}